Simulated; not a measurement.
{"series": "Guests put into the same voids of amorphous Ti₃₅Al₁₅N₅₀, in which only the guest changes", "guest": "Al", "host": "amorphous Ti₃₅Al₁₅N₅₀", "what": "One extra Al atom, put in turn into each cell's roomiest void and the roomiest that lies 4.5 Å or more from that, and the lowest way that was found out of the place in which it comes to rest. That can be the site of a host atom, which it has pushed away. These are single hops, often uphill or with neighbours moving too, and not a path across the film.", "method": "Plane-wave PAW DFT in our DFT code, in neutral cells at the host's own lattice, with a Gaussian smearing of 0.1 eV and no vibrational terms. r²SCAN relaxed the atoms to about 0.025 eV/Å, and ran climbing-image elastic bands to 0.06, at the one k-point (¼, ¼, ¼) and without the program's default test that a top has only one unstable direction. Its energies are single points with a search for lower electronic states, on a shifted 2×2×2 mesh, with a smooth cutoff centred on 510 eV, and are extrapolated to no smearing. PBEsol and RPBE have the same structures, scaled to the host's volume in that functional, with no relaxation or search of their own, so a very low barrier can come out negative. They start from r²SCAN's state, or for a foreign guest from V to Ni afresh, with a moment on it.", "search": "The learned potential PET-MAD-S 1.6 let the guest fall, up to six times, to any lower state that it found within 2 Å or behind a barrier under 0.3 eV. It then pulled it in up to 16 directions until it rested in a well 2 Å or more away, and relaxed up to six of those paths. r²SCAN ran up to four of the lowest. From r²SCAN's start, another learned potential then made bands to up to 32 points around the guest, and r²SCAN ran up to three of the lowest. Where r²SCAN met a lower start, both searches proposed again from there, for up to six rounds in all. r²SCAN's lowest band from the last start that moves the guest 1.8 Å or more is given, with any that ends in a well preferred. In 1 of the voids a like guest's result pointed to a much lower path or site, so its path, or its whole structure with this guest in its place, was tried too, with more rounds from any lower start. ", "definitions": "The solution energy is the cell's with the guest, less the host's and that of an atom of the guest's element. Where the host relaxed to a lower state once the guest was taken out, that state is the reference (host_settled_by_eV). The barrier is the path's top over its start, and the top over the element is the sum of those two. Any settling of the glass along the path counts in its top and end. Where the guest's resting place includes the chief moves of a still lower state, which the same cell reached once a guest was taken out in another run, that one is the reference (host_settled_in_another_run_by_eV). An element's reference is its crystal, relaxed in each functional: face-centred cubic Al. A rate is (kT/h) exp(−barrier/kT), with that prefactor assumed, for a guest that is already at the start. It ignores the hop back, and so is no rate of diffusion. Neighbours lie within 0.45 Å of the sum of the two covalent radii. Charges and volumes are Bader's, and are null where the program warned of unstable basins at or beside the guest, and for Be, whose charges proved erratic. Moments are Hirshfeld's, and in a host that is otherwise no magnet a small one on the cell alone may be an artefact. atoms_near lists those within 3.6 Å of the guest, by their x, y and z from it in Å. band is at the one k-point, and gives each image's distance of the guest from its start in Å, and its energy in eV. Of the other bands, an unfinished one was usually stopped as too high, so its top is no saddle, and one to no well ends under 0.05 eV below its top. band's_warnings are the program's own codes. estimated_change_at_a_relaxed_volume_eV comes from the pressures and the bulk modulus, and isn't included in any value.", "lab_check": "This missed its check. It rests on three loose measurements of Cu's activation energy, with a mark of 25% on average. The last probably includes the energy of solution, and our mean top over the element is 58% under it. We found no value that we could use for amorphous Ta–N, Ta–Si–N, Ti–Si–N, W–N or a carbide. In 32 scored cases in metallic glasses the same barrier was on average 53% off, and too low in all. So these single hops' barriers and rates shouldn't be taken for those of long-range diffusion. No solution energy was checked.", "known_errors": "Sites differ, so in nitrides and carbides a case's mean solution energy has a standard error of about 0.24 eV (34% of its typical size), and its mean barrier one of 0.23 eV (18%). In other hosts those are 0.16 eV (26%) and 0.18 eV (16%). A missed path leaves a barrier too high, and a missed site leaves a solution energy too high and usually its barrier too low. A settling of the glass that no run exposed counts as binding, and leaves a solution energy too low. The later rounds of the search lowered the first round's top by over 0.1 eV in 161 of 791 voids. In 5% of hops the motion across the top is chiefly the host's, so the barrier of the guest's own step may differ. In 15 cases, a search twice as hard from another seed moved 90 solution energies by a mean of 0.24 eV (31% of their mean size): 22 down and 14 up by over 0.1 eV, and at worst by 2.0. It moved 88 barriers by a mean of 0.29 eV (22% of their mean size): 22 down and 24 up by over 0.1 eV, and at worst by 2.5. It moved those 15 cases' mean barriers by a mean of 0.16 eV (12% of their mean size). Going from the one k-point to the mesh moved 1309 barriers of voids and vacancies by a mean of 0.05 eV (5% of their mean size), and a 3×3×3 mesh then moved 16 voids' barriers by a mean of 0.02 eV (1% of their mean size). VASP's r²SCAN, on the same structures, differed from 23 barriers by a mean of 0.005 eV (0.5% of their mean size). The test of a top's order left 13 voids' barriers unchanged, 12 of them in metallic glasses. Three more, in trial cells of nitrides, gave no comparison, as the repeat found a lower start. No larger cell was tried.", "the_host": {"cells": "3 periodic cells with no surface, chosen from four or five for a low energy and no strong Bragg peak, though so small a cell can be partly ordered or demixed. Learned potentials quenched them from the melt (NEP89, under 1 GPa, at about 400 K/ps; PET-MAD-S 1.6 at about 200 K/ps), with springs to keep hot anions from pairing. The learned PET-MAD-S 1.6 annealed each briefly and kept whichever of 430 or more local disturbances, swaps of unlike atoms among them, lowered it, and r²SCAN relaxed it to about zero stress. Such a glass can still settle further, and a deposited film can be more porous, less pure or crystalline.", "atoms_in_a_cell": {"Al": 18, "N": 60, "Ti": 42}, "in_r²SCAN_without_spin": {"density_g_cm3": 4.16, "one_cell's_rough_bulk_modulus_GPa": 170, "states_at_the_Fermi_level_per_eV_and_atom": 0.29, "mean_Bader_charges_e": {"Al": 2.34, "N": -1.94, "Ti": 1.77}}}, "over_the_voids": {"solution_energy_eV": {"count": 6, "mean": {"r²SCAN": 0.44, "PBEsol": -0.01, "RPBE": 0.57}, "r²SCAN's_range": [-0.73, 1.43], "r²SCAN's_standard_error": 0.36, "methods'_agreement_beyond_0.05_eV": {"on_each_member's_sign": {"agree": 4, "disagree": 2}, "on_each_pair's_order": {"agree": 15, "disagree": 0}}}, "barrier_eV": {"count": 6, "mean": {"r²SCAN": 1.26, "PBEsol": 1.17, "RPBE": 1.1}, "r²SCAN's_range": [0.61, 2.61], "r²SCAN's_standard_error": 0.3, "methods'_agreement_beyond_0.05_eV": {"on_each_member's_sign": {"agree": 6, "disagree": 0}, "on_each_pair's_order": {"agree": 13, "disagree": 1, "too_close_to_tell": 1}}}, "top_over_the_element_eV": {"count": 6, "mean": {"r²SCAN": 1.7, "PBEsol": 1.16, "RPBE": 1.67}, "r²SCAN's_range": [2.4], "r²SCAN's_standard_error": 0.28, "methods'_agreement_beyond_0.05_eV": {"on_each_member's_sign": {"agree": 6, "disagree": 0}, "on_each_pair's_order": {"agree": 13, "disagree": 0, "too_close_to_tell": 2}}}}, "voids": [{"cell": 1, "solution_energy_eV": {"r²SCAN": 0.52, "PBEsol": -0.1, "RPBE": 0.66}, "barrier_eV": {"r²SCAN": 0.61, "PBEsol": 0.77, "RPBE": 0.69}, "top_over_the_element_eV": {"r²SCAN": 1.13, "PBEsol": 0.67, "RPBE": 1.35}, "end_over_start_eV": {"r²SCAN": -0.42, "PBEsol": -0.39, "RPBE": -0.31}, "log10_of_the_hop's_rate_per_s": {"100 °C": {"r²SCAN": 4.6, "PBEsol": 2.5, "RPBE": 3.6, "spread": 2.1}, "400 °C": {"r²SCAN": 8.5, "PBEsol": 7.4, "RPBE": 8.0, "spread": 1.1}}, "in_r²SCAN": {"start's_distance_from_the_void_Å": 1.3, "at_the_start": {"neighbours": {"Al": {"count": 1, "shortest_Å": 2.82, "mean_Å": 2.82}, "N": {"count": 4, "shortest_Å": 1.82, "mean_Å": 1.9}, "Ti": {"count": 6, "shortest_Å": 2.66, "mean_Å": 2.88}}, "charge_e": 2.48, "volume_Å³": 3.8, "moment_μB": 0.0, "atoms_near": "N 0.46 -0.08 -1.76; N -1.22 -1.24 0.74; N 1.17 0.37 1.48; N -1.08 1.63 0.09; Ti -0.11 -0.87 2.51; Ti -2.38 0.60 1.06; Ti -0.05 1.89 2.02; Al -1.08 0.62 -2.53; Ti 2.04 0.98 -1.74; Ti -1.58 -2.28 -1.34; Al -0.14 3.19 -0.36; Ti 2.42 1.99 0.81; N 3.26 0.41 -0.27; N -1.56 0.74 2.82; Ti 2.94 -0.65 1.50; N -2.44 -0.68 -2.24; N 1.65 2.79 -1.03"}, "host_atoms_displaced_over_1_Å_at_the_start": {"Ti": 1}, "rise_in_the_cell's_pressure_on_insertion_GPa": -0.18, "estimated_change_at_a_relaxed_volume_eV": {"solution_energy": 0.0, "barrier": 0.0}, "at_the_top": {"neighbours": {"N": {"count": 3, "shortest_Å": 1.83, "mean_Å": 1.86}, "Ti": {"count": 6, "shortest_Å": 2.61, "mean_Å": 2.93}}, "charge_e": 2.43, "volume_Å³": 4.7, "moment_μB": 0.0, "atoms_near": "N 0.17 0.40 -1.77; N -1.43 -0.92 0.73; N 0.71 0.90 1.53; Ti -0.70 -0.28 2.50; N -1.57 2.32 -0.04; Ti 1.69 1.55 -1.69; N 2.74 1.04 -0.18; Ti 2.52 -0.11 1.52; Ti -2.00 -1.72 -1.37; Al -1.43 1.26 -2.30; N 2.38 -1.79 0.50; N -2.66 0.11 -1.50; Ti -2.86 1.13 0.43; Ti -0.57 2.39 1.90; N -0.19 -2.95 -1.19; Ti 1.94 2.58 0.86; N -2.05 1.20 2.63"}, "moving_most_across_the_top": "the guest", "at_the_end": {"neighbours": {"N": {"count": 4, "shortest_Å": 1.87, "mean_Å": 1.93}, "Ti": {"count": 3, "shortest_Å": 2.69, "mean_Å": 2.96}}, "charge_e": 2.48, "volume_Å³": 4.2, "moment_μB": 0.0, "cell's_moment_μB": 0.8}, "jump_Å": 2.35, "neighbours_left_behind": 8, "other_atoms_that_moved_over_1_Å": ["Ti 1.6", "Al 1.3", "N 1.0"], "band": [[0.0, 0.0], [0.0, 0.38], [0.1, 0.47], [0.6, 0.64], [1.6, -0.03], [1.9, -0.41], [1.8, -0.42], [2.3, 0.07], [2.4, 0.1], [2.4, -0.15], [2.4, -0.45]], "other_bands'_tops_eV": ["0.87", "0.87", "0.87", "1.36 (unfinished)", "1.55 (unfinished)"], "moved_with_spin": false, "rise_in_the_cell's_pressure_from_start_to_top_GPa": -0.6}}, {"cell": 1, "solution_energy_eV": {"r²SCAN": -0.39, "PBEsol": -0.83, "RPBE": -0.17}, "end_over_start_eV": {"PBEsol": 0.69, "RPBE": 0.64}, "log10_of_the_hop's_rate_per_s": {"100 °C": {"r²SCAN": -0.9, "PBEsol": 0.5, "RPBE": 2.7, "spread": 3.6}, "400 °C": {"r²SCAN": 5.5, "PBEsol": 6.3, "RPBE": 7.5, "spread": 2.0}}, "host_settled_in_another_run_by_eV": {"r²SCAN": 0.12}, "in_r²SCAN": {"start's_distance_from_the_void_Å": 1.3, "at_the_start": {"neighbours": {"Al": {"count": 5, "shortest_Å": 2.56, "mean_Å": 2.65}, "N": {"count": 5, "shortest_Å": 1.9, "mean_Å": 1.97}, "Ti": {"count": 3, "shortest_Å": 2.93, "mean_Å": 2.98}}, "charge_e": 2.51, "volume_Å³": 3.4, "moment_μB": 0.0, "cell's_moment_μB": 1.2, "atoms_near": "N -0.04 1.79 0.63; N 1.89 -0.17 0.39; N -1.91 -0.11 -0.57; N -0.54 -1.12 1.56; N 0.49 0.28 -1.95; Al -1.20 -0.71 -2.15; Al 1.77 1.48 1.23; Al -0.23 -2.59 0.46; Al 0.27 2.20 -1.45; N -0.50 -2.33 -1.42; Al -2.46 -0.86 1.01; Ti -2.31 1.80 -0.04; Ti 1.62 -1.27 2.17; Al -0.73 1.30 2.59; Ti 2.53 -0.55 -1.54; N 1.28 0.85 2.92; N -2.56 0.88 1.98; N -1.59 2.41 -1.86"}, "host_atoms_displaced_over_1_Å_at_the_start": {"Ti": 1}, "rise_in_the_cell's_pressure_on_insertion_GPa": 0.18, "estimated_change_at_a_relaxed_volume_eV": {"solution_energy": 0.0, "barrier": -0.03}, "at_the_top": {"neighbours": {"Al": {"count": 1, "shortest_Å": 2.57, "mean_Å": 2.57}, "N": {"count": 3, "shortest_Å": 1.87, "mean_Å": 2.05}, "Ti": {"count": 4, "shortest_Å": 2.65, "mean_Å": 2.86}}, "charge_e": 1.58, "volume_Å³": 10.0, "moment_μB": 0.0, "atoms_near": "N 0.62 1.34 1.14; N -1.83 -0.55 -0.38; N 2.22 -0.65 0.35; N -0.11 -1.42 1.98; Al -1.82 -0.91 1.56; Ti 2.31 0.82 -1.01; Ti -0.98 -1.89 -1.87; N -1.19 2.14 -1.50; Ti 1.56 -2.36 -0.68; Ti 0.25 0.34 2.99; Al -2.66 1.06 -1.18; Ti 2.63 1.15 1.58; Ti 2.01 -1.76 2.04; N -2.06 0.50 2.64; Al -0.11 1.73 -2.92; Al 0.29 2.98 1.93"}, "moving_most_across_the_top": "the guest", "at_the_end": {"neighbours": {"Al": {"count": 1, "shortest_Å": 2.5, "mean_Å": 2.5}, "N": {"count": 4, "shortest_Å": 1.89, "mean_Å": 2.01}, "Ti": {"count": 6, "shortest_Å": 2.66, "mean_Å": 2.88}}, "charge_e": 1.78, "volume_Å³": 8.6, "moment_μB": 0.0}, "jump_Å": 2.53, "neighbours_left_behind": 9, "other_atoms_that_moved_over_1_Å": ["Ti 1.2", "N 1.0"], "band": [[0.0, 0.0], [0.1, 0.28], [0.2, 0.46], [0.3, 0.48], [0.6, 0.67], [1.2, 0.64], [1.8, 0.05], [2.0, 0.18], [2.3, 1.01], [2.4, 0.91], [2.5, 0.79]], "other_bands'_tops_eV": ["1.01", "2.18 (unfinished)", "2.41 (unfinished)"], "moved_with_spin": false, "rise_in_the_cell's_pressure_from_start_to_top_GPa": 0.97}}, {"cell": 2, "solution_energy_eV": {"r²SCAN": 1.43, "PBEsol": 1.22, "RPBE": 1.46}, "barrier_eV": {"r²SCAN": 0.8, "PBEsol": 0.38, "RPBE": 0.67}, "top_over_the_element_eV": {"r²SCAN": 2.23, "PBEsol": 1.6, "RPBE": 2.13}, "end_over_start_eV": {"r²SCAN": 0.5, "PBEsol": 0.24, "RPBE": 0.38}, "log10_of_the_hop's_rate_per_s": {"100 °C": {"r²SCAN": 2.1, "PBEsol": 7.8, "RPBE": 3.9, "spread": 5.7}, "400 °C": {"r²SCAN": 7.2, "PBEsol": 10.3, "RPBE": 8.2, "spread": 3.1}}, "in_r²SCAN": {"start's_distance_from_the_void_Å": 0.4, "at_the_start": {"neighbours": {"Al": {"count": 3, "shortest_Å": 2.46, "mean_Å": 2.72}, "N": {"count": 4, "shortest_Å": 1.96, "mean_Å": 2.03}, "Ti": {"count": 5, "shortest_Å": 2.6, "mean_Å": 2.82}}, "charge_e": 1.82, "volume_Å³": 7.4, "moment_μB": 0.0, "cell's_moment_μB": 1.4, "atoms_near": "N 1.27 -0.09 1.49; N -1.84 -0.44 -0.58; N -0.71 1.73 0.65; N 0.00 -2.19 0.24; Al 0.04 -1.50 1.96; Ti -0.73 -1.92 -1.59; Ti 2.66 0.35 -0.06; Al -2.04 1.15 -1.60; Al 0.16 2.79 -0.61; Ti 1.01 1.97 1.84; Ti -2.58 0.91 0.97; Ti 1.83 -1.00 -2.21; N -0.56 2.11 -2.21; N -1.59 -0.87 2.61; N 1.98 2.50 0.15; N 0.02 -0.86 -3.08; N 2.53 0.90 -2.01; Ti 1.64 -3.01 -0.26; N 3.12 -1.67 -0.53"}, "host_atoms_displaced_over_1_Å_at_the_start": {}, "rise_in_the_cell's_pressure_on_insertion_GPa": 1.0, "estimated_change_at_a_relaxed_volume_eV": {"solution_energy": -0.03, "barrier": -0.01}, "at_the_top": {"neighbours": {"Al": {"count": 1, "shortest_Å": 2.54, "mean_Å": 2.54}, "N": {"count": 3, "shortest_Å": 1.83, "mean_Å": 1.85}, "Ti": {"count": 6, "shortest_Å": 2.58, "mean_Å": 3.02}}, "charge_e": 2.44, "volume_Å³": 4.3, "moment_μB": 0.0, "cell's_moment_μB": 1.3, "atoms_near": "N 0.68 -1.09 -1.31; N 0.13 1.82 -0.33; N -1.42 -0.78 0.91; N -1.96 0.39 -1.55; Al -1.76 1.79 -0.33; Ti -0.45 -2.52 0.32; N 1.07 -1.91 1.43; Ti 2.47 -1.36 -0.47; N -0.10 1.65 2.48; Ti 1.84 1.62 -1.70; Al 0.77 2.65 1.19; N 2.93 0.64 -0.26; Ti -1.90 0.73 2.50; Ti -3.01 -1.08 -0.51; Ti -1.26 -1.31 -2.70; N -1.83 -2.58 -1.27; Al 0.64 -1.39 3.21; Ti -1.20 1.61 -2.96"}, "moving_most_across_the_top": "the guest", "at_the_end": {"neighbours": {"Al": {"count": 1, "shortest_Å": 2.39, "mean_Å": 2.39}, "N": {"count": 4, "shortest_Å": 1.81, "mean_Å": 1.87}, "Ti": {"count": 6, "shortest_Å": 2.62, "mean_Å": 2.96}}, "charge_e": 2.48, "volume_Å³": 3.8, "moment_μB": 0.0, "cell's_moment_μB": 1.0}, "jump_Å": 2.24, "neighbours_left_behind": 8, "other_atoms_that_moved_over_1_Å": ["Al 1.1"], "band": [[0.0, 0.0], [0.1, -0.02], [0.3, 0.23], [0.8, 0.39], [1.2, 0.49], [1.4, 0.6], [1.8, 0.87], [2.2, 0.58]], "band's_warnings": ["neb_end_point"], "other_bands'_tops_eV": ["0.87", "0.91", "0.91", "1.10 (unfinished)", "1.46 (unfinished)"], "moved_with_spin": false, "rise_in_the_cell's_pressure_from_start_to_top_GPa": 0.19}}, {"cell": 2, "solution_energy_eV": {"r²SCAN": 1.38, "PBEsol": 0.89, "RPBE": 1.38}, "barrier_eV": {"PBEsol": 0.91, "RPBE": 0.84}, "top_over_the_element_eV": {"r²SCAN": 2.4, "PBEsol": 1.8, "RPBE": 2.22}, "end_over_start_eV": {"r²SCAN": 0.13, "PBEsol": 0.39, "RPBE": 0.16}, "log10_of_the_hop's_rate_per_s": {"100 °C": {"r²SCAN": -0.9, "PBEsol": 0.6, "RPBE": 1.5, "spread": 2.4}, "400 °C": {"r²SCAN": 5.5, "PBEsol": 6.3, "RPBE": 6.9, "spread": 1.4}}, "in_r²SCAN": {"start's_distance_from_the_void_Å": 1.4, "at_the_start": {"neighbours": {"Al": {"count": 3, "shortest_Å": 2.47, "mean_Å": 2.67}, "N": {"count": 4, "shortest_Å": 1.8, "mean_Å": 1.87}, "Ti": {"count": 3, "shortest_Å": 2.71, "mean_Å": 2.74}}, "charge_e": 2.48, "volume_Å³": 3.6, "moment_μB": 0.0, "cell's_moment_μB": 1.1, "atoms_near": "N 0.07 1.22 -1.32; N -1.77 -0.44 0.44; N 0.44 -1.58 -0.92; N 1.76 0.43 0.68; Al 2.09 -1.31 -0.04; N -0.68 1.68 1.97; Ti 0.96 2.53 -0.09; Ti 0.36 -0.41 -2.65; Al -2.19 1.37 0.89; Ti -1.38 -2.41 -0.29; Al 1.10 1.10 2.34; Al -2.74 -0.19 -1.41; Al -2.06 -1.29 2.11; N -1.63 -0.33 -2.88; N -2.74 1.76 -0.86; N 2.01 -2.58 1.33"}, "host_atoms_displaced_over_1_Å_at_the_start": {"Al": 1}, "rise_in_the_cell's_pressure_on_insertion_GPa": 0.7, "estimated_change_at_a_relaxed_volume_eV": {"solution_energy": -0.01, "barrier": -0.02}, "at_the_top": {"neighbours": {"Al": {"count": 3, "shortest_Å": 2.59, "mean_Å": 2.7}, "N": {"count": 4, "shortest_Å": 1.74, "mean_Å": 1.91}, "Ti": {"count": 4, "shortest_Å": 2.52, "mean_Å": 2.86}}, "charge_e": 2.47, "volume_Å³": 3.7, "moment_μB": 0.0, "cell's_moment_μB": 1.5, "atoms_near": "N 0.75 1.34 -0.81; N -1.46 -0.35 1.04; N 0.85 -1.60 -0.25; N -0.99 -0.27 -1.98; Ti 1.20 -0.64 -2.12; Al -2.44 -0.31 -0.80; Ti -1.01 -2.41 0.44; N 2.27 0.65 1.31; Al 2.40 -1.10 0.72; Al -1.76 1.47 1.55; N -2.23 1.93 -0.20; Ti 1.54 2.60 0.47; Ti -0.82 2.66 -1.61; N -0.37 1.81 2.74; Al -1.66 -1.17 2.75; Al 1.43 1.20 2.88; N -2.41 -2.37 -0.93"}, "moving_most_across_the_top": "the guest", "at_the_end": {"neighbours": {"Al": {"count": 1, "shortest_Å": 2.84, "mean_Å": 2.84}, "N": {"count": 3, "shortest_Å": 1.82, "mean_Å": 1.85}, "Ti": {"count": 6, "shortest_Å": 2.57, "mean_Å": 2.88}}, "charge_e": 1.93, "volume_Å³": 6.3, "moment_μB": 0.0, "cell's_moment_μB": 2.1}, "jump_Å": 2.0, "neighbours_left_behind": 6, "other_atoms_that_moved_over_1_Å": ["Ti 2.1"], "band": [[0.0, 0.0], [0.1, 0.2], [0.8, 0.96], [1.1, 0.91], [1.3, 0.89], [1.3, 0.7], [1.3, 0.84], [1.4, 0.84], [1.5, 0.69], [1.9, 0.2], [2.0, 0.12]], "other_bands'_tops_eV": ["1.21 (unfinished)", "1.78 (unfinished)", "1.84 (unfinished)", "1.94 (unfinished)"], "moved_with_spin": false, "rise_in_the_cell's_pressure_from_start_to_top_GPa": 0.47}}, {"cell": 3, "solution_energy_eV": {"r²SCAN": 0.42, "PBEsol": -0.21, "RPBE": 0.36}, "barrier_eV": {"r²SCAN": 1.47, "PBEsol": 1.42, "RPBE": 1.38}, "top_over_the_element_eV": {"r²SCAN": 1.88, "PBEsol": 1.21, "RPBE": 1.74}, "end_over_start_eV": {"r²SCAN": 1.37, "PBEsol": 1.5, "RPBE": 1.31}, "log10_of_the_hop's_rate_per_s": {"100 °C": {"r²SCAN": -6.9, "PBEsol": -6.3, "RPBE": -5.7, "spread": 1.2}, "400 °C": {"r²SCAN": 2.2, "PBEsol": 2.5, "RPBE": 2.8, "spread": 0.6}}, "in_r²SCAN": {"start's_distance_from_the_void_Å": 2.2, "at_the_start": {"neighbours": {"N": {"count": 3, "shortest_Å": 1.87, "mean_Å": 1.95}, "Ti": {"count": 6, "shortest_Å": 2.66, "mean_Å": 2.84}}, "charge_e": 1.87, "volume_Å³": 7.9, "moment_μB": 0.0, "cell's_moment_μB": 0.6, "atoms_near": "N 0.51 1.72 -0.52; N -1.28 -1.31 -0.67; N 1.57 -0.67 1.08; Ti 0.60 0.15 2.58; Ti -2.71 0.43 -0.18; Ti -0.35 2.39 1.39; Ti 2.47 1.26 0.77; Ti 2.56 -1.48 -0.36; Ti 0.03 -2.62 -1.48; N 1.62 -1.45 -2.29; N -2.30 0.90 -2.08; Ti -1.65 2.59 -1.26; N -2.33 2.24 0.77; N 1.14 -3.19 0.06; Ti 1.00 -2.60 1.94; Al -2.67 -2.12 0.41; Al 1.04 2.52 -2.11; N 1.51 2.01 2.41; N -1.04 1.18 3.12"}, "host_atoms_displaced_over_1_Å_at_the_start": {"N": 1, "Ti": 1}, "rise_in_the_cell's_pressure_on_insertion_GPa": 0.47, "estimated_change_at_a_relaxed_volume_eV": {"solution_energy": -0.01, "barrier": -0.01}, "at_the_top": {"neighbours": {"Al": {"count": 2, "shortest_Å": 2.49, "mean_Å": 2.63}, "N": {"count": 3, "shortest_Å": 1.85, "mean_Å": 1.85}, "Ti": {"count": 3, "shortest_Å": 2.74, "mean_Å": 2.95}}, "charge_e": 2.41, "volume_Å³": 4.8, "moment_μB": 0.0, "cell's_moment_μB": 1.1}, "moving_most_across_the_top": "the guest", "at_the_end": {"neighbours": {"Al": {"count": 2, "shortest_Å": 2.46, "mean_Å": 2.53}, "N": {"count": 4, "shortest_Å": 1.83, "mean_Å": 1.9}, "Ti": {"count": 2, "shortest_Å": 2.64, "mean_Å": 2.72}}, "charge_e": 2.46, "volume_Å³": 4.2, "moment_μB": 0.0, "cell's_moment_μB": 0.4}, "jump_Å": 1.9, "neighbours_left_behind": 6, "other_atoms_that_moved_over_1_Å": [], "band": [[0.0, 0.0], [0.5, 0.1], [1.0, 0.4], [1.1, 0.6], [1.2, 0.71], [1.4, 0.96], [1.6, 1.18], [1.6, 1.22], [1.7, 1.52], [1.9, 1.44]], "other_bands'_tops_eV": ["1.72", "1.74", "1.74", "1.83", "1.83", "2.67 (unfinished)"], "moved_with_spin": false, "rise_in_the_cell's_pressure_from_start_to_top_GPa": 0.2}}, {"cell": 3, "solution_energy_eV": {"r²SCAN": -0.73, "PBEsol": -1.04, "RPBE": -0.27}, "barrier_eV": {"r²SCAN": 2.61, "PBEsol": 2.64, "RPBE": 2.29}, "top_over_the_element_eV": {"r²SCAN": 1.89, "PBEsol": 1.6, "RPBE": 2.02}, "end_over_start_eV": {"r²SCAN": 2.06, "PBEsol": 1.79, "RPBE": 1.65}, "log10_of_the_hop's_rate_per_s": {"100 °C": {"r²SCAN": -22.4, "PBEsol": -22.8, "RPBE": -18.0, "spread": 4.8}, "400 °C": {"r²SCAN": -6.4, "PBEsol": -6.6, "RPBE": -4.0, "spread": 2.6}}, "in_r²SCAN": {"start's_distance_from_the_void_Å": 2.5, "at_the_start": {"neighbours": {"N": {"count": 5, "shortest_Å": 1.83, "mean_Å": 1.98}, "Ti": {"count": 5, "shortest_Å": 2.65, "mean_Å": 2.84}}, "charge_e": 2.52, "volume_Å³": 3.6, "moment_μB": 0.0, "cell's_moment_μB": 0.1, "atoms_near": "N -0.98 0.40 1.50; N -1.04 0.99 -1.35; N -0.93 -1.65 -0.58; N 1.71 -1.05 0.25; N 1.17 1.64 0.62; Ti 0.41 -2.58 0.41; Ti 0.37 2.39 -1.11; N 1.85 0.84 -1.84; Ti -2.29 -0.61 -1.59; Ti 2.80 0.61 0.09; Al 0.03 1.84 2.24; Ti -2.87 0.10 1.39; N 0.44 -2.09 2.38; Al -0.71 -0.72 3.06; Ti -0.53 1.05 -3.28; Ti 2.39 -1.39 2.20; Al -2.64 2.23 -0.96"}, "host_atoms_displaced_over_1_Å_at_the_start": {"Ti": 2}, "rise_in_the_cell's_pressure_on_insertion_GPa": -0.92, "estimated_change_at_a_relaxed_volume_eV": {"solution_energy": -0.02, "barrier": 0.01}, "at_the_top": {"neighbours": {"Al": {"count": 2, "shortest_Å": 2.58, "mean_Å": 2.65}, "N": {"count": 3, "shortest_Å": 1.72, "mean_Å": 1.84}, "Ti": {"count": 3, "shortest_Å": 2.44, "mean_Å": 2.67}}, "charge_e": 2.13, "volume_Å³": 6.7, "moment_μB": 0.0}, "moving_most_across_the_top": "the guest", "at_the_end": {"neighbours": {"Al": {"count": 2, "shortest_Å": 2.49, "mean_Å": 2.56}, "N": {"count": 2, "shortest_Å": 1.85, "mean_Å": 1.87}, "Ti": {"count": 4, "shortest_Å": 2.54, "mean_Å": 2.76}}, "charge_e": 0.94, "volume_Å³": 14.3, "moment_μB": 0.0}, "jump_Å": 2.5, "neighbours_left_behind": 5, "other_atoms_that_moved_over_1_Å": [], "band": [[0.0, 0.0], [0.0, -0.05], [0.6, 1.28], [1.4, 2.6], [2.1, 2.31], [2.5, 2.16], [2.5, 2.21], [2.5, 2.15]], "band's_warnings": ["neb_end_point"], "other_bands'_tops_eV": ["2.60", "2.68", "2.73", "2.82 (unfinished)", "2.84 (unfinished)"], "proposed_paths_that_gave_no_band": 1, "moved_with_spin": false, "rise_in_the_cell's_pressure_from_start_to_top_GPa": 1.48}}], "run_times": ["a search for paths on the learned potential PET-MAD-S 1.6 (121 atoms): 3,007 s on 16 vCPUs (AMD EPYC).", "r²SCAN relaxations and elastic bands in our DFT code, for a guest in a void, 12 runs (121 atoms): 25 to 106 s each on one H200.", "searches for saddles and their ends with a learned potential, and not DFT, 7 runs (121 atoms): 72 to 120 s each on one shared H100.", "searches for lower electronic states, and single points in r²SCAN, PBEsol and RPBE, in our DFT code, 7 runs (120 to 121 atoms): 34 to 172 s each on one H200.", "r²SCAN relaxations and elastic bands in our DFT code, for a guest in a void, 3 runs (121 atoms): 48 to 70 s each on one H100.", "a search for paths on the learned potential PET-MAD-S 1.6 (121 atoms): 1,084 s on 4 vCPUs (AMD EPYC).", "searches for lower electronic states, and single points in r²SCAN, PBEsol and RPBE, in our DFT code, 2 runs (120 to 121 atoms): 42 to 170 s each on one H100.", "r²SCAN relaxation of an element's crystal in our DFT code (1 atoms): 6 s on 8 vCPUs (AMD EPYC).", "PBEsol relaxation of an element's crystal in our DFT code (1 atoms): 5 s on 8 vCPUs (AMD EPYC).", "RPBE relaxation of an element's crystal in our DFT code (1 atoms): 6 s on 8 vCPUs (AMD EPYC)."]}